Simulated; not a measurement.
{"formula": "Rb2KTlI4", "space_group": "P2/m", "property": "spin–orbit splittings at the band edges", "method": {"name": "r²SCAN with spin–orbit coupling", "program": "dft", "known_error": "In our tests on 11 semiconductors with no atom heavier than tellurium, r²SCAN's split-off energies were typically 5% under the measured ones (in Carrier and Wei, arXiv:cond-mat/0403409), while its gaps are usually too narrow, and its spin splittings have had only one test against measurement (Sakano et al., arXiv:1205.3005)."}, "notes": ["The bands, and so the gap, were made self-consistent with spin–orbit coupling, with no atom moved.", "The crystal has an inversion, which with time reversal keeps every level twofold, so no band's spins are split.", "Coordinates of k are in the reciprocal axes of the conventional cell.", "The remaining notes are on the crystal's structure and ground state.", "Without spin–orbit coupling, the gap in r²SCAN+rVV10 of a halide of Tl or Pb is typically about 10% too narrow.", "With spin–orbit coupling a gap in r²SCAN+rVV10 is usually too narrow, so it needn't be nearer the real one than the gap without."], "caution": "Some of these results are doubtful; see the notes after them.", "values": {"r²SCAN_gap_without_the_coupling_eV": 3.89, "r²SCAN_gap_with_the_coupling_eV": 3.49, "valence_top_at": "zone-boundary point k = (0, 0, 0.5)", "conduction_bottom_at": "zone-boundary point k = (0.5, 0, 0)", "valence_spin_splitting_meV": 0, "valence_spin_splitting_coefficient_α_eV_Å": 0, "conduction_spin_splitting_meV": 0, "conduction_spin_splitting_coefficient_α_eV_Å": 0}, "structure": {"cell": {"a": 8.747, "b": 5.044, "c": 8.756, "beta": 109.39}, "sites": [["Rb", "1a", 0, 0, 0], ["Rb", "1f", 0, 0.5, 0.5], ["K", "1e", 0.5, 0.5, 0], ["Tl", "1g", 0.5, 0, 0.5], ["I", "2m", 0.2622, 0, 0.7542], ["I", "2n", 0.2618, 0.5, 0.2535]], "relaxed_in": "r²SCAN+rVV10", "starting_structure": "a calculated one from the Alexandria database"}, "ground_state": {"method": "r²SCAN+rVV10", "program": "dft", "energy_above_hull_meV_per_atom": 9, "magnetic_order": "none"}, "notes_on_the_results": {"notes": ["Without the coupling, the conduction edge at the zone-boundary point k = (0.5, 0, 0) has three levels within 1.18 eV. With it, the second pair of levels there lies 965 meV higher than the first, and the third 1.54 eV higher. The closest fit to one threefold level has a split-off energy of 834 meV. That doesn't count as a value, since levels so far apart may be unrelated, and fit by chance.", "Without the coupling, the valence edge isn't a threefold level that lies clear of the other bands, so it gets no split-off energy."]}, "run_times": {"this_property": ["r²SCAN single point, 2 runs (8 atoms): 17 s (32 k-points) and 55 s (120 k-points) on 4 vCPUs (Intel Xeon).", "r²SCAN single point with band energies, 2 runs (8 atoms, 32 k-points): 25 s (bands at 33 k-points) and 32 s (bands at 47 k-points) on 4 vCPUs (Intel Xeon).", "r²SCAN+SOC single point with band energies (8 atoms, 32 k-points, with a search for the band edges over many further k-points): 12 s on 16 vCPUs (AMD EPYC).", "Together these used 12 vCPU-minutes."]}}